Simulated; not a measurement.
{"material": "amorphous Er₀.₉Si₀.₁O₁.₁₃N₀.₂₈ on GaN", "family": "amorphous insulators on GaN and silicon carbide", "design": {"channel": "GaN", "host": "Er", "guest": "Si", "share": 0.1, "nitrogen": 0.2}, "what": "one periodic stack of amorphous Er₀.₉Si₀.₁O₁.₁₃N₀.₂₈ and GaN(0001), with two interfaces", "formula": "Er40Ga120H18N134O56Si4", "method": "Quenched from the melt with the learned potential PET-MAD, and partly relaxed in r²SCAN (our DFT code) with the channel's inner planes held. The barriers use this stack's line-up, HSE06 edges for the channel, and dielectric-dependent PBE0 edges for the vibrating glass. The channel is two mirrored halves, whose backs are capped with hydrogen and face each other across a gap.", "check_against_measurements": {"summary": "Barriers for holes were compared with 18 photoemission values from three groups, mostly of simple oxides on GaN. A change of insulator within one group's values was 0.63 eV off, against 1.03 eV for predicting no change, but among the metal oxides alone it was hardly better than predicting no change. Barriers for electrons failed the same check (1.6 eV off, no better than no change), and oxynitrides, the interface's own dipole and the other properties are unchecked.", "properties": {"barrier for holes": {"bar": "missed, with an error in a change of 0.63 eV, where 0.5 was allowed and predicting no change gives 1.03", "least_change_taken_as_resolved": "0.65 eV"}}, "failed": {"barrier for electrons": "an error in a change of 1.63 eV, against a bar of 0.50 and 1.60 for predicting no change"}}, "known_limit": "Against 12 measured cases on GaN and SiC, ten of this method's conduction edges were within about 0.8 eV, as often high as low. MgO's was about 3 eV too low, and that of an oxide of Al and Ti 1.5 eV too high. So a change in the barrier for electrons between insulators was no better than predicting none. Where our DFT code holds a lanthanide's 4f shell in the core, it uses pslibrary's PAW files with an added f projector. That projector was set by agreement with VASP, so a repeat in VASP isn't wholly independent.", "caveats": ["The learned potential treated Er as Y. DFT has Er with its 4f shell in the core, so the edges leave out any 4f levels.", "By our own rule, a cell is partly crystallised if its cations' strongest Bragg peak is over half a perfect crystal's. Glassy ones have 0.15 to 0.4 of it, and some lie between.", "The hybrid's gaps of these glasses can miss those of real films by about 2 eV either way. Silica's is 9.9 eV against a measured 8.9 (Afanas'ev and Stesmans, 2000), and MgO's barriers on GaN are 2.3 eV for holes and 0.1 for electrons, against a measured 1.2 and 2.8 (Supardan and colleagues, 2019)."], "quench_ps": 13.8, "partly_crystallised": false, "strongest_bragg_peak_of_the_cations": 0.413, "barriers_ev": {"electrons": 2.455, "holes": -1.421}, "r2scan_gap_at_one_k_point_ev": 0.469, "largest_force_left_ev_angstrom": 0.1, "structure_from_learned_potential": {"lattice_angstrom": [[9.567, 5.524, 0.0], [-9.567, 5.524, 0.0], [0.0, 0.0, 48.475]], "sites_fractional": [["Ga", 0.0045, 0.499, 0.5782], ["Ga", 0.1601, 0.8263, 0.582], ["Ga", 0.9993, 0.0009, 0.581], ["Ga", 0.1745, 0.3349, 0.5767], ["Ga", 0.332, 0.6642, 0.5806], ["Ga", 0.3339, 0.1681, 0.5784], ["Ga", 0.5024, 0.5038, 0.5789], ["Ga", 0.668, 0.8378, 0.5774], ["Ga", 0.5029, 0.9994, 0.5761], ["Ga", 0.6667, 0.3316, 0.5689], ["Ga", 0.8283, 0.6614, 0.5778], ["Ga", 0.8396, 0.1715, 0.5791], ["N", 0.1682, 0.6675, 0.5658], ["N", 0.3323, 0.9991, 0.5674], ["N", 0.1671, 0.1635, 0.5653], ["N", 0.3374, 0.5025, 0.565], ["N", 0.4971, 0.8305, 0.565], ["N", 0.5003, 0.335, 0.5649], ["N", 0.6652, 0.6687, 0.5656], ["N", 0.8358, 0.0027, 0.5653], ["N", 0.6698, 0.1662, 0.5638], ["N", 0.8355, 0.4984, 0.5643], ["N", 0.9969, 0.8317, 0.5667], ["N", 0.0059, 0.3332, 0.5652], ["Ga", 0.1678, 0.6677, 0.5257], ["Ga", 0.3319, 0.999, 0.5258], ["Ga", 0.1655, 0.1653, 0.5251], ["Ga", 0.3337, 0.5012, 0.525], ["Ga", 0.4989, 0.8315, 0.5249], ["Ga", 0.4974, 0.3336, 0.5239], ["Ga", 0.6664, 0.6671, 0.5251], ["Ga", 0.8345, 0.0003, 0.5253], ["Ga", 0.6675, 0.1643, 0.5234], ["Ga", 0.8364, 0.5025, 0.5237], ["Ga", 0.0006, 0.8342, 0.5261], ["Ga", 0.0006, 0.3331, 0.525], ["N", 0.0, 0.5, 0.512], ["N", 0.1667, 0.8333, 0.512], ["N", 0.0, 0.0, 0.512], ["N", 0.1667, 0.3333, 0.512], ["N", 0.3333, 0.6667, 0.512], ["N", 0.3333, 0.1667, 0.512], ["N", 0.5, 0.5, 0.512], ["N", 0.6667, 0.8333, 0.512], ["N", 0.5, 0.0, 0.512], ["N", 0.6667, 0.3333, 0.512], ["N", 0.8333, 0.6667, 0.512], ["N", 0.8333, 0.1667, 0.512], ["Ga", 0.0, 0.5, 0.4716], ["Ga", 0.1667, 0.8333, 0.4716], ["Ga", 0.0, 0.0, 0.4716], ["Ga", 0.1667, 0.3333, 0.4716], ["Ga", 0.3333, 0.6667, 0.4716], ["Ga", 0.3333, 0.1667, 0.4716], ["Ga", 0.5, 0.5, 0.4716], ["Ga", 0.6667, 0.8333, 0.4716], ["Ga", 0.5, 0.0, 0.4716], ["Ga", 0.6667, 0.3333, 0.4716], ["Ga", 0.8333, 0.6667, 0.4716], ["Ga", 0.8333, 0.1667, 0.4716], ["N", 0.1667, 0.6667, 0.4584], ["N", 0.3333, 1.0, 0.4584], ["N", 0.1667, 0.1667, 0.4584], ["N", 0.3333, 0.5, 0.4584], ["N", 0.5, 0.8333, 0.4584], ["N", 0.5, 0.3333, 0.4584], ["N", 0.6667, 0.6667, 0.4584], ["N", 0.8333, 1.0, 0.4584], ["N", 0.6667, 0.1667, 0.4584], ["N", 0.8333, 0.5, 0.4584], ["N", 0.0, 0.8333, 0.4584], ["N", 1.0, 0.3333, 0.4584], ["Ga", 0.1667, 0.6667, 0.4181], ["Ga", 0.3333, 1.0, 0.4181], ["Ga", 0.1667, 0.1667, 0.4181], ["Ga", 0.3333, 0.5, 0.4181], ["Ga", 0.5, 0.8333, 0.4181], ["Ga", 0.5, 0.3333, 0.4181], ["Ga", 0.6667, 0.6667, 0.4181], ["Ga", 0.8333, 1.0, 0.4181], ["Ga", 0.6667, 0.1667, 0.4181], ["Ga", 0.8333, 0.5, 0.4181], ["Ga", 0.0, 0.8333, 0.4181], ["Ga", 1.0, 0.3333, 0.4181], ["N", 0.0, 0.5, 0.4049], ["N", 0.1667, 0.8333, 0.4049], ["N", 0.0, 0.0, 0.4049], ["N", 0.1667, 0.3333, 0.4049], ["N", 0.3333, 0.6667, 0.4049], ["N", 0.3333, 0.1667, 0.4049], ["N", 0.5, 0.5, 0.4049], ["N", 0.6667, 0.8333, 0.4049], ["N", 0.5, 0.0, 0.4049], ["N", 0.6667, 0.3333, 0.4049], ["N", 0.8333, 0.6667, 0.4049], ["N", 0.8333, 0.1667, 0.4049], ["Ga", 0.0, 0.5, 0.3645], ["Ga", 0.1667, 0.8333, 0.3645], ["Ga", 0.0, 0.0, 0.3645], ["Ga", 0.1667, 0.3333, 0.3645], ["Ga", 0.3333, 0.6667, 0.3645], ["Ga", 0.3333, 0.1667, 0.3645], ["Ga", 0.5, 0.5, 0.3645], ["Ga", 0.6667, 0.8333, 0.3645], ["Ga", 0.5, 0.0, 0.3645], ["Ga", 0.6667, 0.3333, 0.3645], ["Ga", 0.8333, 0.6667, 0.3645], ["Ga", 0.8333, 0.1667, 0.3645], ["N", 0.1667, 0.6667, 0.3513], ["N", 0.3333, 1.0, 0.3513], ["N", 0.1667, 0.1667, 0.3513], ["N", 0.3333, 0.5, 0.3513], ["N", 0.5, 0.8333, 0.3513], ["N", 0.5, 0.3333, 0.3513], ["N", 0.6667, 0.6667, 0.3513], ["N", 0.8333, 1.0, 0.3513], ["N", 0.6667, 0.1667, 0.3513], ["N", 0.8333, 0.5, 0.3513], ["N", 0.0, 0.8333, 0.3513], ["N", 1.0, 0.3333, 0.3513], ["H", 0.3333, 1.0, 0.3302], ["H", 0.1667, 0.1667, 0.3302], ["H", 0.3333, 0.5, 0.3302], ["H", 0.5, 0.8333, 0.3302], ["H", 0.6667, 0.6667, 0.3302], ["H", 0.6667, 0.1667, 0.3302], ["H", 0.8333, 0.5, 0.3302], ["H", 0.0, 0.8333, 0.3302], ["H", 1.0, 0.3333, 0.3302], ["Ga", 0.0037, 0.5005, 0.9981], ["Ga", 0.168, 0.831, 0.9979], ["Ga", 0.9951, 0.9951, 0.0062], ["Ga", 0.162, 0.3362, 0.9975], ["Ga", 0.3532, 0.6675, 0.9983], ["Ga", 0.3321, 0.169, 0.0065], ["Ga", 0.5, 0.5228, 0.9995], ["Ga", 0.6484, 0.8154, 0.0002], ["Ga", 0.498, 0.0037, 0.9984], ["Ga", 0.6697, 0.3384, 0.0062], ["Ga", 0.8339, 0.6719, 0.999], ["Ga", 0.8317, 0.167, 0.9975], ["N", 0.176, 0.6667, 0.0108], ["N", 0.3316, 0.002, 0.0131], ["N", 0.1628, 0.1667, 0.0125], ["N", 0.3256, 0.4926, 0.0144], ["N", 0.4999, 0.8437, 0.0143], ["N", 0.4998, 0.3424, 0.0098], ["N", 0.6728, 0.6664, 0.0158], ["N", 0.8248, 0.9932, 0.011], ["N", 0.6655, 0.1687, 0.0128], ["N", 0.837, 0.5056, 0.0127], ["N", 0.003, 0.8326, 0.0136], ["N", 0.9946, 0.3305, 0.0129], ["Ga", 0.1688, 0.6661, 0.0521], ["Ga", 0.333, 0.9973, 0.0539], ["Ga", 0.1655, 0.1686, 0.0546], ["Ga", 0.3316, 0.4995, 0.0537], ["Ga", 0.4991, 0.8338, 0.0538], ["Ga", 0.5007, 0.3367, 0.0546], ["Ga", 0.6681, 0.667, 0.0546], ["Ga", 0.8298, 0.9989, 0.0534], ["Ga", 0.6666, 0.1646, 0.0538], ["Ga", 0.8367, 0.5032, 0.0538], ["Ga", 0.0005, 0.8313, 0.0541], ["Ga", 0.9994, 0.3335, 0.0528], ["N", 0.0, 0.5, 0.0668], ["N", 0.1667, 0.8333, 0.0668], ["N", 0.0, 0.0, 0.0668], ["N", 0.1667, 0.3333, 0.0668], ["N", 0.3333, 0.6667, 0.0668], ["N", 0.3333, 0.1667, 0.0668], ["N", 0.5, 0.5, 0.0668], ["N", 0.6667, 0.8333, 0.0668], ["N", 0.5, 0.0, 0.0668], ["N", 0.6667, 0.3333, 0.0668], ["N", 0.8333, 0.6667, 0.0668], ["N", 0.8333, 0.1667, 0.0668], ["Ga", 0.0, 0.5, 0.1072], ["Ga", 0.1667, 0.8333, 0.1072], ["Ga", 0.0, 0.0, 0.1072], ["Ga", 0.1667, 0.3333, 0.1072], ["Ga", 0.3333, 0.6667, 0.1072], ["Ga", 0.3333, 0.1667, 0.1072], ["Ga", 0.5, 0.5, 0.1072], ["Ga", 0.6667, 0.8333, 0.1072], ["Ga", 0.5, 0.0, 0.1072], ["Ga", 0.6667, 0.3333, 0.1072], ["Ga", 0.8333, 0.6667, 0.1072], ["Ga", 0.8333, 0.1667, 0.1072], ["N", 0.1667, 0.6667, 0.1204], ["N", 0.3333, 1.0, 0.1204], ["N", 0.1667, 0.1667, 0.1204], ["N", 0.3333, 0.5, 0.1204], ["N", 0.5, 0.8333, 0.1204], ["N", 0.5, 0.3333, 0.1204], ["N", 0.6667, 0.6667, 0.1204], ["N", 0.8333, 1.0, 0.1204], ["N", 0.6667, 0.1667, 0.1204], ["N", 0.8333, 0.5, 0.1204], ["N", 0.0, 0.8333, 0.1204], ["N", 1.0, 0.3333, 0.1204], ["Ga", 0.1667, 0.6667, 0.1607], ["Ga", 0.3333, 1.0, 0.1607], ["Ga", 0.1667, 0.1667, 0.1607], ["Ga", 0.3333, 0.5, 0.1607], ["Ga", 0.5, 0.8333, 0.1607], ["Ga", 0.5, 0.3333, 0.1607], ["Ga", 0.6667, 0.6667, 0.1607], ["Ga", 0.8333, 1.0, 0.1607], ["Ga", 0.6667, 0.1667, 0.1607], ["Ga", 0.8333, 0.5, 0.1607], ["Ga", 0.0, 0.8333, 0.1607], ["Ga", 1.0, 0.3333, 0.1607], ["N", 0.0, 0.5, 0.1739], ["N", 0.1667, 0.8333, 0.1739], ["N", 0.0, 0.0, 0.1739], ["N", 0.1667, 0.3333, 0.1739], ["N", 0.3333, 0.6667, 0.1739], ["N", 0.3333, 0.1667, 0.1739], ["N", 0.5, 0.5, 0.1739], ["N", 0.6667, 0.8333, 0.1739], ["N", 0.5, 0.0, 0.1739], ["N", 0.6667, 0.3333, 0.1739], ["N", 0.8333, 0.6667, 0.1739], ["N", 0.8333, 0.1667, 0.1739], ["Ga", 0.0, 0.5, 0.2143], ["Ga", 0.1667, 0.8333, 0.2143], ["Ga", 0.0, 0.0, 0.2143], ["Ga", 0.1667, 0.3333, 0.2143], ["Ga", 0.3333, 0.6667, 0.2143], ["Ga", 0.3333, 0.1667, 0.2143], ["Ga", 0.5, 0.5, 0.2143], ["Ga", 0.6667, 0.8333, 0.2143], ["Ga", 0.5, 0.0, 0.2143], ["Ga", 0.6667, 0.3333, 0.2143], ["Ga", 0.8333, 0.6667, 0.2143], ["Ga", 0.8333, 0.1667, 0.2143], ["N", 0.1667, 0.6667, 0.2275], ["N", 0.3333, 1.0, 0.2275], ["N", 0.1667, 0.1667, 0.2275], ["N", 0.3333, 0.5, 0.2275], ["N", 0.5, 0.8333, 0.2275], ["N", 0.5, 0.3333, 0.2275], ["N", 0.6667, 0.6667, 0.2275], ["N", 0.8333, 1.0, 0.2275], ["N", 0.6667, 0.1667, 0.2275], ["N", 0.8333, 0.5, 0.2275], ["N", 0.0, 0.8333, 0.2275], ["N", 1.0, 0.3333, 0.2275], ["H", 0.3333, 1.0, 0.2486], ["H", 0.1667, 0.1667, 0.2486], ["H", 0.3333, 0.5, 0.2486], ["H", 0.5, 0.8333, 0.2486], ["H", 0.6667, 0.6667, 0.2486], ["H", 0.6667, 0.1667, 0.2486], ["H", 0.8333, 0.5, 0.2486], ["H", 0.0, 0.8333, 0.2486], ["H", 1.0, 0.3333, 0.2486], ["O", 0.363, 0.8246, 0.6619], ["Si", 0.3406, 0.5571, 0.7721], ["Er", 0.9402, 0.8837, 0.7654], ["O", 0.7258, 0.6451, 0.7626], ["Er", 0.1837, 0.138, 0.8846], ["O", 0.0128, 0.2967, 0.7278], ["O", 0.7701, 0.1443, 0.7807], ["Er", 0.6168, 0.9655, 0.7544], ["O", 0.9889, 0.4814, 0.6153], ["O", 0.9173, 0.8476, 0.6795], ["Er", 0.6471, 0.0299, 0.9302], ["O", 0.7251, 0.0937, 0.7114], ["O", 0.4229, 0.1952, 0.8262], ["O", 0.2074, 0.326, 0.6151], ["Er", 0.3001, 0.277, 0.7671], ["O", 0.275, 0.2181, 0.719], ["O", 0.7947, 0.414, 0.7889], ["O", 0.3559, 0.1984, 0.6175], ["O", 0.5158, 0.5828, 0.9021], ["Er", 0.5201, 0.0257, 0.6922], ["Er", 0.8914, 0.6526, 0.7056], ["O", 0.5889, 0.7464, 0.6896], ["N", 0.4778, 0.7272, 0.7699], ["O", 0.3395, 0.4841, 0.7402], ["Er", 0.6062, 0.2053, 0.8026], ["O", 0.0463, 0.5188, 0.9016], ["Er", 0.2273, 0.9975, 0.8173], ["O", 0.4872, 0.0113, 0.9611], ["O", 0.614, 0.3581, 0.8649], ["Er", 0.1429, 0.6223, 0.6458], ["O", 0.3191, 0.6676, 0.8588], ["Er", 0.7929, 0.9514, 0.6943], ["N", 0.8746, 0.4602, 0.73], ["N", 0.1728, 0.0475, 0.7748], ["Er", 0.7962, 0.4414, 0.6367], ["O", 0.3506, 0.9303, 0.8456], ["Er", 0.4648, 0.4062, 0.8363], ["O", 0.1237, 0.8259, 0.9059], ["O", 0.6603, 0.9849, 0.6592], ["Er", 0.9944, 0.3326, 0.935], ["O", 0.486, 0.4792, 0.617], ["O", 0.1532, 0.3366, 0.961], ["N", 0.7759, 0.1988, 0.8984], ["Er", 0.9498, 0.7976, 0.638], ["O", 0.5803, 0.8482, 0.8265], ["Er", 0.952, 0.3643, 0.7637], ["O", 0.7661, 0.8865, 0.7375], ["Er", 0.3424, 0.9885, 0.6368], ["N", 0.3953, 0.4732, 0.7956], ["Er", 0.8417, 0.422, 0.8769], ["Er", 0.5457, 0.7638, 0.8745], ["Er", 0.683, 0.4307, 0.7517], ["O", 0.2995, 0.3407, 0.8645], ["O", 0.5322, 0.1942, 0.7214], ["O", 0.3318, 0.0644, 0.677], ["Er", 0.8746, 0.8171, 0.8502], ["O", 0.0763, 0.4037, 0.6694], ["O", 0.1539, 0.8328, 0.9611], ["Er", 0.3164, 0.9641, 0.9291], ["O", 0.1553, 0.7658, 0.8111], ["O", 0.6585, 0.8672, 0.6154], ["Er", 0.1326, 0.0171, 0.6973], ["O", 0.8207, 0.161, 0.9602], ["O", 0.6613, 0.2841, 0.6682], ["N", 0.9902, 0.4152, 0.8427], ["N", 0.3782, 0.1617, 0.9045], ["O", 0.485, 0.2617, 0.7696], ["Er", 0.6505, 0.6879, 0.9368], ["Er", 0.4913, 0.3049, 0.6911], ["O", 0.435, 0.9155, 0.7285], ["Er", 0.4966, 0.7428, 0.6498], ["O", 0.3407, 0.3462, 0.6621], ["O", 0.7953, 0.62, 0.6147], ["O", 0.6305, 0.6394, 0.8448], ["Si", 0.3514, 0.3397, 0.629], ["O", 0.6367, 0.5118, 0.711], ["Er", 0.02, 0.211, 0.6411], ["O", 0.1782, 0.5217, 0.7775], ["Er", 0.5083, 0.1093, 0.8693], ["O", 0.667, 0.1435, 0.8386], ["Er", 0.3711, 0.7953, 0.813], ["N", 0.5092, 0.6704, 0.9734], ["O", 0.9816, 0.4961, 0.961], ["Er", 0.7805, 0.0425, 0.8235], ["N", 0.8243, 0.1684, 0.6178], ["Er", 0.3574, 0.0385, 0.7501], ["O", 0.8274, 0.6956, 0.9619], ["O", 0.3261, 0.6461, 0.6181], ["Er", 0.6261, 0.7001, 0.8013], ["Er", 0.5775, 0.6594, 0.731], ["O", 0.5358, 0.0187, 0.6147], ["O", 0.9346, 0.6456, 0.8539], ["Er", 0.9723, 0.5619, 0.8163], ["Er", 0.5396, 0.3971, 0.902], ["O", 0.6755, 0.863, 0.9168], ["O", 0.1044, 0.9666, 0.8543], ["N", 0.0423, 0.2274, 0.8964], ["N", 0.8213, 0.9881, 0.8664], ["Er", 0.1684, 0.759, 0.8682], ["O", 0.0233, 0.1305, 0.6822], ["N", 0.15, 0.8194, 0.6207], ["O", 0.4551, 0.9923, 0.7849], ["N", 0.9398, 0.5973, 0.6647], ["Er", 0.1866, 0.3496, 0.7031], ["Er", 0.9752, 0.6534, 0.9342], ["Si", 0.6804, 0.0219, 0.6265], ["O", 0.9958, 0.0075, 0.619], ["O", 0.053, 0.8496, 0.7273], ["O", 0.7631, 0.5223, 0.9133], ["Er", 0.8636, 0.3205, 0.6981], ["Er", 0.1598, 0.4426, 0.8698], ["O", 0.4614, 0.937, 0.9009], ["Si", 0.8755, 0.133, 0.8855], ["N", 0.8512, 0.8769, 0.8074]]}, "structure_after_r2scan": {"lattice_angstrom": [[9.567, 5.524, 0.0], [-9.567, 5.524, 0.0], [0.0, 0.0, 48.475]], "sites_fractional": [["Ga", 0.0032, 0.4985, 0.5796], ["Ga", 0.1593, 0.8257, 0.5833], ["Ga", 0.9984, 0.0002, 0.582], ["Ga", 0.1727, 0.3334, 0.5779], ["Ga", 0.331, 0.6633, 0.5818], ["Ga", 0.3325, 0.1662, 0.579], ["Ga", 0.5004, 0.5017, 0.5796], ["Ga", 0.6663, 0.8369, 0.5785], ["Ga", 0.5015, 0.9988, 0.5773], ["Ga", 0.6661, 0.3312, 0.5705], ["Ga", 0.8283, 0.6623, 0.5791], ["Ga", 0.8387, 0.17, 0.5804], ["N", 0.1671, 0.6662, 0.5664], ["N", 0.332, 0.9985, 0.5674], ["N", 0.1664, 0.1631, 0.5657], ["N", 0.3356, 0.5011, 0.5656], ["N", 0.4962, 0.8302, 0.5656], ["N", 0.4992, 0.3336, 0.5652], ["N", 0.664, 0.6677, 0.5663], ["N", 0.8345, 0.0013, 0.5658], ["N", 0.6692, 0.1656, 0.5646], ["N", 0.8348, 0.4986, 0.565], ["N", 0.9965, 0.8315, 0.5671], ["N", 0.0046, 0.3327, 0.566], ["Ga", 0.1677, 0.6676, 0.5264], ["Ga", 0.3318, 0.9988, 0.5262], ["Ga", 0.1654, 0.1653, 0.5256], ["Ga", 0.3334, 0.5011, 0.5256], ["Ga", 0.4987, 0.8315, 0.5255], ["Ga", 0.4975, 0.3335, 0.5244], ["Ga", 0.6663, 0.6672, 0.5257], ["Ga", 0.8344, 0.0002, 0.5259], ["Ga", 0.6675, 0.1644, 0.5242], ["Ga", 0.8362, 0.5024, 0.5244], ["Ga", 0.0005, 0.8343, 0.5266], ["Ga", 0.0006, 0.3332, 0.5257], ["N", 0.0, 0.5, 0.512], ["N", 0.1667, 0.8333, 0.512], ["N", 0.0, 0.0, 0.512], ["N", 0.1667, 0.3333, 0.512], ["N", 0.3333, 0.6667, 0.512], ["N", 0.3333, 0.1667, 0.512], ["N", 0.5, 0.5, 0.512], ["N", 0.6667, 0.8333, 0.512], ["N", 0.5, 0.0, 0.512], ["N", 0.6667, 0.3333, 0.512], ["N", 0.8333, 0.6667, 0.512], ["N", 0.8333, 0.1667, 0.512], ["Ga", 0.0, 0.5, 0.4716], ["Ga", 0.1667, 0.8333, 0.4716], ["Ga", 0.0, 0.0, 0.4716], ["Ga", 0.1667, 0.3333, 0.4716], ["Ga", 0.3333, 0.6667, 0.4716], ["Ga", 0.3333, 0.1667, 0.4716], ["Ga", 0.5, 0.5, 0.4716], ["Ga", 0.6667, 0.8333, 0.4716], ["Ga", 0.5, 0.0, 0.4716], ["Ga", 0.6667, 0.3333, 0.4716], ["Ga", 0.8333, 0.6667, 0.4716], ["Ga", 0.8333, 0.1667, 0.4716], ["N", 0.1667, 0.6667, 0.4584], ["N", 0.3333, 1.0, 0.4584], ["N", 0.1667, 0.1667, 0.4584], ["N", 0.3333, 0.5, 0.4584], ["N", 0.5, 0.8333, 0.4584], ["N", 0.5, 0.3333, 0.4584], ["N", 0.6667, 0.6667, 0.4584], ["N", 0.8333, 1.0, 0.4584], ["N", 0.6667, 0.1667, 0.4584], ["N", 0.8333, 0.5, 0.4584], ["N", 0.0, 0.8333, 0.4584], ["N", 1.0, 0.3333, 0.4584], ["Ga", 0.1667, 0.6667, 0.4181], ["Ga", 0.3333, 1.0, 0.4181], ["Ga", 0.1667, 0.1667, 0.4181], ["Ga", 0.3333, 0.5, 0.4181], ["Ga", 0.5, 0.8333, 0.4181], ["Ga", 0.5, 0.3333, 0.4181], ["Ga", 0.6667, 0.6667, 0.4181], ["Ga", 0.8333, 1.0, 0.4181], ["Ga", 0.6667, 0.1667, 0.4181], ["Ga", 0.8333, 0.5, 0.4181], ["Ga", 0.0, 0.8333, 0.4181], ["Ga", 1.0, 0.3333, 0.4181], ["N", 0.0, 0.5, 0.4049], ["N", 0.1667, 0.8333, 0.4049], ["N", 0.0, 0.0, 0.4049], ["N", 0.1667, 0.3333, 0.4049], ["N", 0.3333, 0.6667, 0.4049], ["N", 0.3333, 0.1667, 0.4049], ["N", 0.5, 0.5, 0.4049], ["N", 0.6667, 0.8333, 0.4049], ["N", 0.5, 0.0, 0.4049], ["N", 0.6667, 0.3333, 0.4049], ["N", 0.8333, 0.6667, 0.4049], ["N", 0.8333, 0.1667, 0.4049], ["Ga", 0.0, 0.5, 0.3645], ["Ga", 0.1667, 0.8333, 0.3645], ["Ga", 0.0, 0.0, 0.3645], ["Ga", 0.1667, 0.3333, 0.3645], ["Ga", 0.3333, 0.6667, 0.3645], ["Ga", 0.3333, 0.1667, 0.3645], ["Ga", 0.5, 0.5, 0.3645], ["Ga", 0.6667, 0.8333, 0.3645], ["Ga", 0.5, 0.0, 0.3645], ["Ga", 0.6667, 0.3333, 0.3645], ["Ga", 0.8333, 0.6667, 0.3645], ["Ga", 0.8333, 0.1667, 0.3645], ["N", 0.1667, 0.6667, 0.3513], ["N", 0.3333, 1.0, 0.3513], ["N", 0.1667, 0.1667, 0.3513], ["N", 0.3333, 0.5, 0.3513], ["N", 0.5, 0.8333, 0.3513], ["N", 0.5, 0.3333, 0.3513], ["N", 0.6667, 0.6667, 0.3513], ["N", 0.8333, 1.0, 0.3513], ["N", 0.6667, 0.1667, 0.3513], ["N", 0.8333, 0.5, 0.3513], ["N", 0.0, 0.8333, 0.3513], ["N", 1.0, 0.3333, 0.3513], ["H", 0.3333, 1.0, 0.3302], ["H", 0.1667, 0.1667, 0.3302], ["H", 0.3333, 0.5, 0.3302], ["H", 0.5, 0.8333, 0.3302], ["H", 0.6667, 0.6667, 0.3302], ["H", 0.6667, 0.1667, 0.3302], ["H", 0.8333, 0.5, 0.3302], ["H", 0.0, 0.8333, 0.3302], ["H", 1.0, 0.3333, 0.3302], ["Ga", 0.0036, 0.5004, 0.9976], ["Ga", 0.169, 0.8305, 0.9971], ["Ga", 0.9963, 0.994, 0.005], ["Ga", 0.1626, 0.3381, 0.9973], ["Ga", 0.3557, 0.667, 0.9971], ["Ga", 0.3327, 0.1679, 0.0051], ["Ga", 0.5028, 0.5237, 0.9988], ["Ga", 0.6506, 0.8143, 0.9991], ["Ga", 0.4992, 0.0029, 0.997], ["Ga", 0.672, 0.3383, 0.0052], ["Ga", 0.8355, 0.6733, 0.9985], ["Ga", 0.8323, 0.1666, 0.9967], ["N", 0.1772, 0.6663, 0.0106], ["N", 0.3333, 0.0018, 0.0127], ["N", 0.1639, 0.1669, 0.0121], ["N", 0.3284, 0.4938, 0.0142], ["N", 0.5016, 0.8428, 0.0137], ["N", 0.5012, 0.3419, 0.0099], ["N", 0.6743, 0.6667, 0.0158], ["N", 0.8266, 0.9931, 0.0109], ["N", 0.6658, 0.1682, 0.0125], ["N", 0.8374, 0.5062, 0.0128], ["N", 0.0054, 0.8331, 0.0137], ["N", 0.9942, 0.3303, 0.0129], ["Ga", 0.1693, 0.6661, 0.0515], ["Ga", 0.3332, 0.9974, 0.0532], ["Ga", 0.1656, 0.1685, 0.0539], ["Ga", 0.332, 0.4998, 0.0533], ["Ga", 0.4992, 0.8339, 0.0531], ["Ga", 0.5008, 0.3369, 0.0538], ["Ga", 0.6682, 0.6671, 0.0543], ["Ga", 0.8298, 0.9986, 0.0527], ["Ga", 0.6665, 0.1645, 0.0531], ["Ga", 0.8364, 0.5032, 0.0534], ["Ga", 0.0007, 0.8316, 0.0537], ["Ga", 0.999, 0.3334, 0.0525], ["N", 0.0, 0.5, 0.0668], ["N", 0.1667, 0.8333, 0.0668], ["N", 0.0, 0.0, 0.0668], ["N", 0.1667, 0.3333, 0.0668], ["N", 0.3333, 0.6667, 0.0668], ["N", 0.3333, 0.1667, 0.0668], ["N", 0.5, 0.5, 0.0668], ["N", 0.6667, 0.8333, 0.0668], ["N", 0.5, 0.0, 0.0668], ["N", 0.6667, 0.3333, 0.0668], ["N", 0.8333, 0.6667, 0.0668], ["N", 0.8333, 0.1667, 0.0668], ["Ga", 0.0, 0.5, 0.1072], ["Ga", 0.1667, 0.8333, 0.1072], ["Ga", 0.0, 0.0, 0.1072], ["Ga", 0.1667, 0.3333, 0.1072], ["Ga", 0.3333, 0.6667, 0.1072], ["Ga", 0.3333, 0.1667, 0.1072], ["Ga", 0.5, 0.5, 0.1072], ["Ga", 0.6667, 0.8333, 0.1072], ["Ga", 0.5, 0.0, 0.1072], ["Ga", 0.6667, 0.3333, 0.1072], ["Ga", 0.8333, 0.6667, 0.1072], ["Ga", 0.8333, 0.1667, 0.1072], ["N", 0.1667, 0.6667, 0.1204], ["N", 0.3333, 1.0, 0.1204], ["N", 0.1667, 0.1667, 0.1204], ["N", 0.3333, 0.5, 0.1204], ["N", 0.5, 0.8333, 0.1204], ["N", 0.5, 0.3333, 0.1204], ["N", 0.6667, 0.6667, 0.1204], ["N", 0.8333, 1.0, 0.1204], ["N", 0.6667, 0.1667, 0.1204], ["N", 0.8333, 0.5, 0.1204], ["N", 0.0, 0.8333, 0.1204], ["N", 1.0, 0.3333, 0.1204], ["Ga", 0.1667, 0.6667, 0.1607], ["Ga", 0.3333, 1.0, 0.1607], ["Ga", 0.1667, 0.1667, 0.1607], ["Ga", 0.3333, 0.5, 0.1607], ["Ga", 0.5, 0.8333, 0.1607], ["Ga", 0.5, 0.3333, 0.1607], ["Ga", 0.6667, 0.6667, 0.1607], ["Ga", 0.8333, 1.0, 0.1607], ["Ga", 0.6667, 0.1667, 0.1607], ["Ga", 0.8333, 0.5, 0.1607], ["Ga", 0.0, 0.8333, 0.1607], ["Ga", 1.0, 0.3333, 0.1607], ["N", 0.0, 0.5, 0.1739], ["N", 0.1667, 0.8333, 0.1739], ["N", 0.0, 0.0, 0.1739], ["N", 0.1667, 0.3333, 0.1739], ["N", 0.3333, 0.6667, 0.1739], ["N", 0.3333, 0.1667, 0.1739], ["N", 0.5, 0.5, 0.1739], ["N", 0.6667, 0.8333, 0.1739], ["N", 0.5, 0.0, 0.1739], ["N", 0.6667, 0.3333, 0.1739], ["N", 0.8333, 0.6667, 0.1739], ["N", 0.8333, 0.1667, 0.1739], ["Ga", 0.0, 0.5, 0.2143], ["Ga", 0.1667, 0.8333, 0.2143], ["Ga", 0.0, 0.0, 0.2143], ["Ga", 0.1667, 0.3333, 0.2143], ["Ga", 0.3333, 0.6667, 0.2143], ["Ga", 0.3333, 0.1667, 0.2143], ["Ga", 0.5, 0.5, 0.2143], ["Ga", 0.6667, 0.8333, 0.2143], ["Ga", 0.5, 0.0, 0.2143], ["Ga", 0.6667, 0.3333, 0.2143], ["Ga", 0.8333, 0.6667, 0.2143], ["Ga", 0.8333, 0.1667, 0.2143], ["N", 0.1667, 0.6667, 0.2275], ["N", 0.3333, 1.0, 0.2275], ["N", 0.1667, 0.1667, 0.2275], ["N", 0.3333, 0.5, 0.2275], ["N", 0.5, 0.8333, 0.2275], ["N", 0.5, 0.3333, 0.2275], ["N", 0.6667, 0.6667, 0.2275], ["N", 0.8333, 1.0, 0.2275], ["N", 0.6667, 0.1667, 0.2275], ["N", 0.8333, 0.5, 0.2275], ["N", 0.0, 0.8333, 0.2275], ["N", 1.0, 0.3333, 0.2275], ["H", 0.3333, 1.0, 0.2486], ["H", 0.1667, 0.1667, 0.2486], ["H", 0.3333, 0.5, 0.2486], ["H", 0.5, 0.8333, 0.2486], ["H", 0.6667, 0.6667, 0.2486], ["H", 0.6667, 0.1667, 0.2486], ["H", 0.8333, 0.5, 0.2486], ["H", 0.0, 0.8333, 0.2486], ["H", 1.0, 0.3333, 0.2486], ["O", 0.3586, 0.8233, 0.663], ["Si", 0.3387, 0.5538, 0.7729], ["Er", 0.936, 0.885, 0.7662], ["O", 0.7262, 0.6517, 0.7639], ["Er", 0.1801, 0.144, 0.8821], ["O", 0.0048, 0.2965, 0.7284], ["O", 0.7661, 0.1446, 0.7813], ["Er", 0.6183, 0.9646, 0.755], ["O", 0.9881, 0.4845, 0.6167], ["O", 0.9113, 0.8484, 0.6804], ["Er", 0.6462, 0.0256, 0.9279], ["O", 0.7161, 0.0896, 0.7123], ["O", 0.4281, 0.196, 0.8264], ["O", 0.2015, 0.3209, 0.6162], ["Er", 0.3074, 0.277, 0.7661], ["O", 0.2701, 0.2202, 0.7191], ["O", 0.7992, 0.4178, 0.7902], ["O", 0.3512, 0.1924, 0.618], ["O", 0.505, 0.5743, 0.9026], ["Er", 0.5072, 0.0143, 0.6943], ["Er", 0.8849, 0.6502, 0.7063], ["O", 0.5839, 0.7482, 0.6909], ["N", 0.4762, 0.7263, 0.7717], ["O", 0.3393, 0.4846, 0.7405], ["Er", 0.6127, 0.2069, 0.8027], ["O", 0.0274, 0.5107, 0.9042], ["Er", 0.2364, 0.9993, 0.817], ["O", 0.4879, 0.0092, 0.96], ["O", 0.615, 0.3579, 0.866], ["Er", 0.1422, 0.6243, 0.647], ["O", 0.3167, 0.6702, 0.8612], ["Er", 0.7868, 0.9484, 0.6954], ["N", 0.8675, 0.4582, 0.7308], ["N", 0.1779, 0.0486, 0.7746], ["Er", 0.8022, 0.4535, 0.6388], ["O", 0.3585, 0.9354, 0.8453], ["Er", 0.461, 0.4031, 0.8354], ["O", 0.1284, 0.8192, 0.9057], ["O", 0.654, 0.9834, 0.6602], ["Er", 0.9878, 0.3331, 0.9347], ["O", 0.4814, 0.4721, 0.6172], ["O", 0.1499, 0.3457, 0.9612], ["N", 0.7837, 0.1994, 0.8988], ["Er", 0.9527, 0.8013, 0.6399], ["O", 0.5808, 0.8468, 0.8288], ["Er", 0.9488, 0.3661, 0.7641], ["O", 0.7621, 0.8869, 0.7382], ["Er", 0.3395, 0.9869, 0.6385], ["N", 0.3957, 0.4677, 0.7954], ["Er", 0.8424, 0.421, 0.8766], ["Er", 0.5363, 0.744, 0.8737], ["Er", 0.6884, 0.4437, 0.7544], ["O", 0.2934, 0.3431, 0.8621], ["O", 0.5121, 0.1771, 0.7199], ["O", 0.3154, 0.0524, 0.6778], ["Er", 0.8838, 0.8271, 0.8492], ["O", 0.0687, 0.399, 0.6702], ["O", 0.1548, 0.833, 0.9605], ["Er", 0.3154, 0.9685, 0.9276], ["O", 0.161, 0.7644, 0.814], ["O", 0.6525, 0.8656, 0.6164], ["Er", 0.1259, 0.0155, 0.6996], ["O", 0.8168, 0.156, 0.9597], ["O", 0.6665, 0.3021, 0.6698], ["N", 0.9927, 0.4233, 0.8454], ["N", 0.3659, 0.1645, 0.9044], ["O", 0.4927, 0.2626, 0.7691], ["Er", 0.6543, 0.6841, 0.9346], ["Er", 0.4884, 0.3056, 0.6925], ["O", 0.4328, 0.9101, 0.7306], ["Er", 0.4948, 0.7489, 0.6513], ["O", 0.3363, 0.3385, 0.6627], ["O", 0.7996, 0.6269, 0.6161], ["O", 0.62, 0.6333, 0.8455], ["Si", 0.3468, 0.3338, 0.6298], ["O", 0.6291, 0.5085, 0.7136], ["Er", 0.0186, 0.211, 0.6431], ["O", 0.1732, 0.5138, 0.7777], ["Er", 0.5086, 0.1145, 0.8684], ["O", 0.6693, 0.1457, 0.839], ["Er", 0.379, 0.8026, 0.8135], ["N", 0.5141, 0.6695, 0.9726], ["O", 0.9726, 0.4957, 0.9612], ["Er", 0.778, 0.04, 0.8243], ["N", 0.8245, 0.1657, 0.6191], ["Er", 0.3633, 0.0399, 0.7517], ["O", 0.8328, 0.7081, 0.9622], ["O", 0.326, 0.6478, 0.6193], ["Er", 0.6243, 0.7008, 0.8025], ["Er", 0.5742, 0.6591, 0.7324], ["O", 0.5327, 0.0196, 0.6159], ["O", 0.9329, 0.6476, 0.8536], ["Er", 0.9757, 0.5626, 0.8176], ["Er", 0.5332, 0.3959, 0.9014], ["O", 0.6678, 0.8546, 0.914], ["O", 0.1117, 0.9601, 0.8535], ["N", 0.0548, 0.2421, 0.8981], ["N", 0.8576, 0.0107, 0.8647], ["Er", 0.17, 0.7697, 0.866], ["O", 0.0186, 0.1291, 0.6837], ["N", 0.1507, 0.8198, 0.6218], ["O", 0.458, 0.9942, 0.7863], ["N", 0.9461, 0.6099, 0.6655], ["Er", 0.1774, 0.3453, 0.7045], ["Er", 0.9749, 0.6534, 0.9332], ["Si", 0.6775, 0.0217, 0.6277], ["O", 0.9941, 0.0065, 0.6199], ["O", 0.0334, 0.8415, 0.7279], ["O", 0.7485, 0.5353, 0.9164], ["Er", 0.8544, 0.3147, 0.6997], ["Er", 0.1611, 0.4482, 0.8714], ["O", 0.4652, 0.9553, 0.9012], ["Si", 0.8918, 0.1463, 0.8852], ["N", 0.8463, 0.878, 0.8076]]}, "definitions": "The barrier for holes is the channel's valence edge less the insulator's, and that for electrons is the insulator's conduction edge less the channel's. By our own rule, the glass's valence edge passes over one filled level for every 20 anions, which in oxides usually puts it 0.2 to 0.7 eV under the highest, and with nitrogen can put it further. Its conduction edge passes over up to as many empty levels that are spread over fewer than ten atoms.", "run_times": ["r²SCAN and HSE06 on the channel's crystal in our DFT code (4 atoms): 11 s on 16 vCPUs (Intel Xeon).", "melt, quench and vibrations of the glass with PET-MAD, 6 runs (101 atoms): 1,414 to 2,026 s each on 4 vCPUs (AMD EPYC).", "r²SCAN relaxation of the glass in our DFT code, 6 runs (101 atoms): 133 to 715 s each on 16 vCPUs (AMD EPYC, Intel Xeon).", "levels of the glass in our DFT code, once with HSE06 and twice with dielectric-dependent PBE0, 6 runs (101 atoms): 257 to 422 s each on 16 vCPUs (AMD EPYC, Intel Xeon).", "melt and quench of the insulator on the channel with PET-MAD, 10 runs (282 atoms): 724 to 2,826 s each on 16 vCPUs (AMD EPYC, Intel Xeon).", "r²SCAN relaxation of the stack in our DFT code, 10 runs (372 atoms): 563 to 1,812 s each on 16 vCPUs (AMD EPYC, Intel Xeon)."]}